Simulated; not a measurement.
{"formula": "FeBr2", "space_group": "P-3m1", "property": "relaxed structure and ground state", "method": {"name": "PBE+D3", "program": "dft", "in_general": "The crystal is relaxed with density functional theory in a plane-wave PAW code, using PBE+D3, with spin. That is PBE, a GGA functional, with the D3(BJ) correction for dispersion forces. DFT starts from a learned potential's guess (PET-MAD or PET-OMat) where that lies near the starting structure, and from the starting structure too where the guess goes far. A few collinear magnetic orders are tried wherever a moment survives, and the relaxation keeps the starting symmetry unless such an order lowers it. All this is at 0 K, for perfectly ordered crystals, without zero-point energy, spin–orbit coupling or a Hubbard U.", "caveats": ["The ground state's runs didn't search the filling of the open d or f shell, so a state of lower energy, perhaps with a gap, may have been missed."]}, "caution": "Some of these results are doubtful; see the notes after them.", "values": {"volume_Å3_per_atom": 24.25, "density_g_per_cm3": 4.92, "formation_energy_eV_per_atom": -0.461, "band_gap_eV": 0.0, "magnetic_order": "antiferromagnetic", "net_spin_moment_μB_per_formula_unit": 0.0, "largest_atomic_spin_moment_μB": 3.47}, "structure": {"cell": {"a": 3.685, "c": 6.186}, "sites": [["Fe", "1a", 0, 0, 0], ["Br", "2d", "1/3", "2/3", 0.2444]], "relaxed_in": "PBE+D3", "starting_structure": "a measured one from the Crystallography Open Database", "before_relaxation": {"space_group": "P-3m1", "cell": {"a": 3.776, "c": 6.227}, "sites": [["Fe", "1a", 0, 0, 0], ["Br", "2d", "1/3", "2/3", 0.2381]]}}, "measured": ["Measured at an unlisted temperature: a = 3.776 Å and c = 6.227 Å (Zeitschrift für Kristallographie - New Crystal Structures 216, 510, 2001; COD 8101148). The relaxed volume is 5.4% smaller. In the measured cell, the relaxed fractional coordinates put every atom within 0.04 Å of its measured place."], "notes_on_the_results": {"notes": ["Relaxed FeBr₂: space group P-3m1, 3 atoms in the primitive cell, 24.25 Å³ per atom, 4.92 g/cm³", "Neighbours: Fe has 6 Br at 2.61 Å [FeBr₆ octahedron]. Br has 3 Fe at 2.61 Å. The shortest Fe–Fe distance is 3.68 Å.", "The strongest bonds, judged by their lengths, form layers, and the shortest contact between those is Br–Br at 3.81 Å.", "DFT ends in this structure both from the starting structure and from a learned potential's guess.", "Formation energy: −0.461 eV per atom, from ferromagnetic bcc Fe (space group Im-3m) and solid Br₂ (space group Cmce).", "D3's coefficients for Fe aren't steady in this crystal. As its lengths go from 85% to 102%, their change moves D3's energy by 84 meV per atom, by the program s-dftd3. In our tests of HSE06+D3, crystals in which it moved by over 8 meV per atom typically came out 2% larger in volume than in r²SCAN+rVV10, and others 3% smaller. So this cell and its energy may be false.", "Magnetism: antiferromagnetic, with no net moment. Spins are parallel out to 3.68 Å, and opposed in all of the Fe–Fe pairs at 6.19 Å and in none at 6.38 Å. The spins form alternating (001) layers, 6.2 Å apart. The moments within atomic spheres, whose radii are about 0.4 of each atom's shortest bond and so grow with it, are Fe ±3.47, Br ±0.16 μB.", "This is the lowest state found from 13 collinear starts. On the structure relaxed from parallel spins, rougher runs with fewer k-points give the states these energies in meV per Fe, by the share of Fe–Fe pairs that are opposed: this order (none at 3.69 Å and all at 6.23 Å), −7.5; none at 3.69 Å and half at 6.23 Å, −3.9; parallel, 0; 1/3 at 3.69 Å and all at 6.23 Å, +33. With each relaxed and with the full k-points, this state lies 7.6 meV per Fe below parallel spins. The list leaves out further states, from +63 up.", "The Fe ions lie on a symmetry axis with their d level partly filled. Uniform strains that split it led to no clearly lower state, but no run started from a Jahn–Teller distortion that alternates from ion to ion. So PBE+D3 could have missed a gap that needs such a distortion, or an order of the orbitals or charges.", "Band gap (PBE+D3): none, so it is a metal. The density of states at the Fermi level, averaged over about 0.1 eV, is 0.78 per eV per atom."], "on_the_method": {"caveats": ["D3's coefficients for Fe aren't steady in this crystal. As its lengths go from 85% to 102%, their change moves D3's energy by 84 meV per atom, by the program s-dftd3. In our tests of HSE06+D3, crystals in which it moved by over 8 meV per atom typically came out 2% larger in volume than in r²SCAN+rVV10, and others 3% smaller. So this cell and its energy may be false.", "D3's coefficients change steeply with this crystal's size, which may have given it a false cell, energy, modulus or magnetic order."]}}, "run_times": {"this_calculation": ["PBE+D3 single point, 21 runs: from 1 s (3 atoms, 192 k-points, spin-polarised, light settings) to 13 s (12 atoms, 72 k-points, spin-polarised, light settings) on 4 vCPUs, summing to 2.1 min.", "PBE+D3 relaxation, 6 runs (3 atoms): from 2 s (756 k-points, 2 steps) to 55 s (576 k-points, spin-polarised, 16 steps) on 4 vCPUs, summing to 2.0 min.", "PBE+D3 relaxation, 3 runs (spin-polarised): from 17 s (3 atoms, 3,564 k-points, 2 steps) to 48 s (6 atoms, 1,800 k-points, 8 steps) on 16 vCPUs (AMD EPYC), summing to 86 s.", "PBE+D3 single point with band energies (6 atoms, 1,800 k-points, bands at 182 k-points, spin-polarised): 30 s on 16 vCPUs (Intel Xeon).", "s-dftd3, D3 dispersion energies at several volumes (3 atoms): 2 s on 4 vCPUs (AMD EPYC).", "Together these used 48 vCPU-minutes."]}}